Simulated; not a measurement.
{"series": "XPS shifts: single H atoms in oxygen vacancies in amorphous In–Ga–Zn oxides in which Zn is 1/6 of the cations", "what_changes": "how much of the rest is Ga, in place of In, and the rate of cooling where the members' names differ in it", "about": "These values are gathered from the members' own records, and the series may have further members that aren't given here. A pair of members is compared in the methods that have both. The methods disagree on it if two put it in opposite orders, each by more than any stated margin, and it's otherwise too close to tell if one is within that margin. Signs are counted likewise. A percentage is null where the mean size is within the margin. Agreement between methods doesn't show that they're right.", "quantities": [{"quantity": "the mean over a film of the In 3d shift of a metal with a share of the trapped electrons at charge −1 (with two electrons trapped on metals), with the hole, in eV", "methods_and_checks": ["Plane-wave PAW DFT in VASP 6.6.1, with the potentials In_d, Ga_d_GW, Zn, O and H, at 450 eV, in a periodic amorphous cell of about 72 metal atoms, made self-consistent at the one k-point (¼, ¼, ¼). Each run begins with a rough one in PBEsol, which in a charged cell gives a BRMIX warning, as it starts from neutral atoms. Every run is a single point at a structure that r²SCAN relaxed in our DFT code, in a cell that a learned potential had quenched. A defect's structure is a minimum from a search about one site. It needn't be the lowest there, nor its charge the stable one. The cell has one defect for about 100 O, and a uniform background cancels any charge. Its O are matched to the perfect film's by the least movement, which also names any vacant site, and a distance from the defect is from the nearest of that site and its H. r²SCAN and LAK are meta-GGAs, and HSE06 is a screened hybrid. A shift is a core electron's binding energy, as XPS sees it, less its element's mean in the perfect cell. An initial-state shift has no hole, and is that of the depth of r²SCAN's 1s level, for the metals too. A shift with the hole comes from the cost in total energy of taking an electron from one atom's O 1s, In 3d, Ga 2p or Zn 2p shell and out of the cell, while the valence electrons relax, without spin, and the atoms and the other core electrons are held. That cost less the 1s level's depth is set against its mean over eight O, or two atoms of that metal, drawn at random from the perfect cell, and the difference is added to the initial-state shift. A defect's cell is aligned with the perfect one on the levels of the half of the atoms that lie furthest from the defect. The atoms described are any hydroxyl's O, the nearest metal to any H on metal and, where electrons are trapped, the nearby metal or pair of metals whose spheres gain most s electrons in r²SCAN. Beside an H, those must also match the metals that hold the electrons in our DFT code. If that leaves no O or no metal, the most changed one is added, which is that within 4 Å whose 1s level the defect moves most, up or down. In, Ga and Zn count as bonded to O within 2.65, 2.35 and 2.5 Å, and to H within 2.45, 2.2 and 2.25, and H to O within 1.3. An initial-state shift can have the wrong sign beside a defect: in our first 450 or so defects, r²SCAN's hole added 0.4 to 1.0 eV at a hydroxyl, and took 0.3 to 1.0 eV from a metal with trapped electrons, 0.2 ± 0.1 from a hydride's metal and 0.1 ± 0.2 from an O beside a vacancy. Beside a charged defect that was alone, with no free carriers, the shifts would be roughly 0.2 eV higher for each positive charge and lower for each negative one, which can be 100% of them, and that isn't added. The few drawn atoms leave the zero of the shifts with a hole unsure by about 0.04 eV, or 8% of a shift of 0.5 eV. In five defects' cells, a cutoff of 600 eV or four k-points moved r²SCAN's shifts by at most 0.01 eV, or 2% of their mean size. Between gases, such shifts were within about 5% of those of PySCF with all electrons, though each metal had only two or three gases. No larger cell was tried, and no second code has repeated a film. Against hydroxyls' measured O 1s shifts in eight crystalline hydroxides and oxyhydroxides, r²SCAN's were 14% (0.16 eV) off on average, mostly too small, which passes our bar of 25%. LAK's and HSE06's were 12% off. In amorphous InGaZnO₄, ZnGa₂O₄ and ZnAl₂O₄, seven separations of O 1s from a metal's line, less the same in that metal's own oxide, were 92% (0.23 eV) off in r²SCAN, which misses that bar, though the sources themselves scatter by 0.1 to 0.3 eV. The shifts of metal–metal bonds in GaSe and InSe had the right sign and were 33% too small, but are too few for a test. No shift at a vacancy or a hydride was checked. Sites with no such form, which can be most of them, give no value. Two sites that lead to one form count once, and a quantity is over those that have it in all its methods. The methods share their atoms, so they can agree on a difference that is only the sample's scatter."], "members": [{"member": "In:Ga:Zn = 5:0:1, cooled at 30 K/ps", "note": "Over 21 values, with a standard error of about 0.05. In 15, the form is shallow in r²SCAN, and may ionise in a larger cell. In 4, the form lies over another that a wider search found at its site. In 21, the form is of a sort that in HSE06 is almost never as stable as charge +1, except in Ga-rich films with no In. In 6, the form relaxes to another structure in HSE06.", "r²SCAN": -0.3, "LAK": -0.33, "HSE06": -0.34}, {"member": "In:Ga:Zn = 4:1:1, cooled at 10 K/ps", "note": "Over 33 values, with a standard error of about 0.04. In 24, the form is shallow in r²SCAN, and may ionise in a larger cell. In 33, the form is of a sort that in HSE06 is almost never as stable as charge +1, except in Ga-rich films with no In. In 3, the form relaxes to another structure in HSE06. In 19, the form lies over another that a wider search found at its site. In 9, the form leaves a lasting rearrangement of the film.", "r²SCAN": -0.27, "LAK": -0.28, "HSE06": -0.31}, {"member": "In:Ga:Zn = 3:2:1, cooled at 10 K/ps", "note": "Over 39 values, with a standard error of about 0.05. In 28, the form is shallow in r²SCAN, and may ionise in a larger cell. In 18, the form lies over another that a wider search found at its site. In 39, the form is of a sort that in HSE06 is almost never as stable as charge +1, except in Ga-rich films with no In. In 10, the form leaves a lasting rearrangement of the film.", "r²SCAN": -0.43, "LAK": -0.45, "HSE06": -0.49}, {"member": "In:Ga:Zn = 2:3:1, cooled at 10 K/ps", "note": "Over 26 values, with a standard error of about 0.05. In 13, the form is shallow in r²SCAN, and may ionise in a larger cell. In 11, the form lies over another that a wider search found at its site. In 26, the form is of a sort that in HSE06 is almost never as stable as charge +1, except in Ga-rich films with no In. In 6, the form leaves a lasting rearrangement of the film. In 1, the form relaxes to another structure in HSE06.", "r²SCAN": -0.42, "LAK": -0.44, "HSE06": -0.47}, {"member": "In:Ga:Zn = 1:4:1, cooled at 10 K/ps", "note": "Over 11 values, with a standard error of about 0.13. In 6, the form lies over another that a wider search found at its site. In 11, the form is of a sort that in HSE06 is almost never as stable as charge +1, except in Ga-rich films with no In. In 1, the form leaves a lasting rearrangement of the film. In 2, the form is shallow in r²SCAN, and may ionise in a larger cell.", "r²SCAN": -0.6, "LAK": -0.58, "HSE06": -0.66}], "agreement": {"margin": 0.18, "all methods": {"on_each_member's_sign": {"agree": 5, "disagree": 0}, "on_each_pair's_order": {"agree": 2, "disagree": 0, "too_close_to_tell": 8}}, "LAK against r²SCAN": {"on_each_member's_sign": {"agree": 5, "disagree": 0}, "on_each_pair's_order": {"agree": 2, "disagree": 0, "too_close_to_tell": 8}, "mean_difference": -0.012, "mean_absolute_difference_as_percent_of_the_mean_size": 5.0, "mean_absolute_difference_in_changes_between_members_as_percent_of_their_mean_size": null}, "HSE06 against r²SCAN": {"on_each_member's_sign": {"agree": 5, "disagree": 0}, "on_each_pair's_order": {"agree": 2, "disagree": 0, "too_close_to_tell": 8}, "mean_difference": -0.05, "mean_absolute_difference_as_percent_of_the_mean_size": 12.4, "mean_absolute_difference_in_changes_between_members_as_percent_of_their_mean_size": null}}}, {"quantity": "the mean over a film of the In 3d shift of the nearest metal to an H on metal at charge +1, with the hole, in eV", "methods_and_checks": ["Plane-wave PAW DFT in VASP 6.6.1, with the potentials In_d, Ga_d_GW, Zn, O and H, at 450 eV, in a periodic amorphous cell of about 72 metal atoms, made self-consistent at the one k-point (¼, ¼, ¼). Each run begins with a rough one in PBEsol, which in a charged cell gives a BRMIX warning, as it starts from neutral atoms. Every run is a single point at a structure that r²SCAN relaxed in our DFT code, in a cell that a learned potential had quenched. A defect's structure is a minimum from a search about one site. It needn't be the lowest there, nor its charge the stable one. The cell has one defect for about 100 O, and a uniform background cancels any charge. Its O are matched to the perfect film's by the least movement, which also names any vacant site, and a distance from the defect is from the nearest of that site and its H. r²SCAN and LAK are meta-GGAs, and HSE06 is a screened hybrid. A shift is a core electron's binding energy, as XPS sees it, less its element's mean in the perfect cell. An initial-state shift has no hole, and is that of the depth of r²SCAN's 1s level, for the metals too. A shift with the hole comes from the cost in total energy of taking an electron from one atom's O 1s, In 3d, Ga 2p or Zn 2p shell and out of the cell, while the valence electrons relax, without spin, and the atoms and the other core electrons are held. That cost less the 1s level's depth is set against its mean over eight O, or two atoms of that metal, drawn at random from the perfect cell, and the difference is added to the initial-state shift. A defect's cell is aligned with the perfect one on the levels of the half of the atoms that lie furthest from the defect. The atoms described are any hydroxyl's O, the nearest metal to any H on metal and, where electrons are trapped, the nearby metal or pair of metals whose spheres gain most s electrons in r²SCAN. Beside an H, those must also match the metals that hold the electrons in our DFT code. If that leaves no O or no metal, the most changed one is added, which is that within 4 Å whose 1s level the defect moves most, up or down. In, Ga and Zn count as bonded to O within 2.65, 2.35 and 2.5 Å, and to H within 2.45, 2.2 and 2.25, and H to O within 1.3. An initial-state shift can have the wrong sign beside a defect: in our first 450 or so defects, r²SCAN's hole added 0.4 to 1.0 eV at a hydroxyl, and took 0.3 to 1.0 eV from a metal with trapped electrons, 0.2 ± 0.1 from a hydride's metal and 0.1 ± 0.2 from an O beside a vacancy. Beside a charged defect that was alone, with no free carriers, the shifts would be roughly 0.2 eV higher for each positive charge and lower for each negative one, which can be 100% of them, and that isn't added. The few drawn atoms leave the zero of the shifts with a hole unsure by about 0.04 eV, or 8% of a shift of 0.5 eV. In five defects' cells, a cutoff of 600 eV or four k-points moved r²SCAN's shifts by at most 0.01 eV, or 2% of their mean size. Between gases, such shifts were within about 5% of those of PySCF with all electrons, though each metal had only two or three gases. No larger cell was tried, and no second code has repeated a film. Against hydroxyls' measured O 1s shifts in eight crystalline hydroxides and oxyhydroxides, r²SCAN's were 14% (0.16 eV) off on average, mostly too small, which passes our bar of 25%. LAK's and HSE06's were 12% off. In amorphous InGaZnO₄, ZnGa₂O₄ and ZnAl₂O₄, seven separations of O 1s from a metal's line, less the same in that metal's own oxide, were 92% (0.23 eV) off in r²SCAN, which misses that bar, though the sources themselves scatter by 0.1 to 0.3 eV. The shifts of metal–metal bonds in GaSe and InSe had the right sign and were 33% too small, but are too few for a test. No shift at a vacancy or a hydride was checked. Sites with no such form, which can be most of them, give no value. Two sites that lead to one form count once, and a quantity is over those that have it in all its methods. The methods share their atoms, so they can agree on a difference that is only the sample's scatter."], "members": [{"member": "In:Ga:Zn = 5:0:1, cooled at 30 K/ps", "note": "Over 14 values, with a standard error of about 0.06. In 1, the form leaves a lasting rearrangement of the film. In 1, the form lies over another that a wider search found at its site.", "r²SCAN": 0.25, "LAK": 0.24, "HSE06": 0.26}, {"member": "In:Ga:Zn = 4:1:1, cooled at 10 K/ps", "note": "Over 14 values, with a standard error of about 0.04. In 1, the form leaves a lasting rearrangement of the film.", "r²SCAN": 0.19, "LAK": 0.19, "HSE06": 0.2}, {"member": "In:Ga:Zn = 3:2:1, cooled at 10 K/ps", "note": "Over 10 values, with a standard error of about 0.09. In 1, the form leaves a lasting rearrangement of the film.", "r²SCAN": 0.09, "LAK": 0.09, "HSE06": 0.08}], "agreement": {"margin": 0.13, "all methods": {"on_each_member's_sign": {"agree": 2, "disagree": 0, "too_close_to_tell": 1}, "on_each_pair's_order": {"agree": 1, "disagree": 0, "too_close_to_tell": 2}}, "LAK against r²SCAN": {"on_each_member's_sign": {"agree": 2, "disagree": 0, "too_close_to_tell": 1}, "on_each_pair's_order": {"agree": 1, "disagree": 0, "too_close_to_tell": 2}, "mean_difference": -0.00333, "mean_absolute_difference_as_percent_of_the_mean_size": 1.9, "mean_absolute_difference_in_changes_between_members_as_percent_of_their_mean_size": null}, "HSE06 against r²SCAN": {"on_each_member's_sign": {"agree": 2, "disagree": 0, "too_close_to_tell": 1}, "on_each_pair's_order": {"agree": 1, "disagree": 0, "too_close_to_tell": 2}, "mean_difference": 0.00333, "mean_absolute_difference_as_percent_of_the_mean_size": 5.7, "mean_absolute_difference_in_changes_between_members_as_percent_of_their_mean_size": null}}}, {"quantity": "the mean over a film of the In 3d shift of the nearest metal to an H on metal at charge −1 (with two electrons trapped on metals), with the hole, in eV", "methods_and_checks": ["Plane-wave PAW DFT in VASP 6.6.1, with the potentials In_d, Ga_d_GW, Zn, O and H, at 450 eV, in a periodic amorphous cell of about 72 metal atoms, made self-consistent at the one k-point (¼, ¼, ¼). Each run begins with a rough one in PBEsol, which in a charged cell gives a BRMIX warning, as it starts from neutral atoms. Every run is a single point at a structure that r²SCAN relaxed in our DFT code, in a cell that a learned potential had quenched. A defect's structure is a minimum from a search about one site. It needn't be the lowest there, nor its charge the stable one. The cell has one defect for about 100 O, and a uniform background cancels any charge. Its O are matched to the perfect film's by the least movement, which also names any vacant site, and a distance from the defect is from the nearest of that site and its H. r²SCAN and LAK are meta-GGAs, and HSE06 is a screened hybrid. A shift is a core electron's binding energy, as XPS sees it, less its element's mean in the perfect cell. An initial-state shift has no hole, and is that of the depth of r²SCAN's 1s level, for the metals too. A shift with the hole comes from the cost in total energy of taking an electron from one atom's O 1s, In 3d, Ga 2p or Zn 2p shell and out of the cell, while the valence electrons relax, without spin, and the atoms and the other core electrons are held. That cost less the 1s level's depth is set against its mean over eight O, or two atoms of that metal, drawn at random from the perfect cell, and the difference is added to the initial-state shift. A defect's cell is aligned with the perfect one on the levels of the half of the atoms that lie furthest from the defect. The atoms described are any hydroxyl's O, the nearest metal to any H on metal and, where electrons are trapped, the nearby metal or pair of metals whose spheres gain most s electrons in r²SCAN. Beside an H, those must also match the metals that hold the electrons in our DFT code. If that leaves no O or no metal, the most changed one is added, which is that within 4 Å whose 1s level the defect moves most, up or down. In, Ga and Zn count as bonded to O within 2.65, 2.35 and 2.5 Å, and to H within 2.45, 2.2 and 2.25, and H to O within 1.3. An initial-state shift can have the wrong sign beside a defect: in our first 450 or so defects, r²SCAN's hole added 0.4 to 1.0 eV at a hydroxyl, and took 0.3 to 1.0 eV from a metal with trapped electrons, 0.2 ± 0.1 from a hydride's metal and 0.1 ± 0.2 from an O beside a vacancy. Beside a charged defect that was alone, with no free carriers, the shifts would be roughly 0.2 eV higher for each positive charge and lower for each negative one, which can be 100% of them, and that isn't added. The few drawn atoms leave the zero of the shifts with a hole unsure by about 0.04 eV, or 8% of a shift of 0.5 eV. In five defects' cells, a cutoff of 600 eV or four k-points moved r²SCAN's shifts by at most 0.01 eV, or 2% of their mean size. Between gases, such shifts were within about 5% of those of PySCF with all electrons, though each metal had only two or three gases. No larger cell was tried, and no second code has repeated a film. Against hydroxyls' measured O 1s shifts in eight crystalline hydroxides and oxyhydroxides, r²SCAN's were 14% (0.16 eV) off on average, mostly too small, which passes our bar of 25%. LAK's and HSE06's were 12% off. In amorphous InGaZnO₄, ZnGa₂O₄ and ZnAl₂O₄, seven separations of O 1s from a metal's line, less the same in that metal's own oxide, were 92% (0.23 eV) off in r²SCAN, which misses that bar, though the sources themselves scatter by 0.1 to 0.3 eV. The shifts of metal–metal bonds in GaSe and InSe had the right sign and were 33% too small, but are too few for a test. No shift at a vacancy or a hydride was checked. Sites with no such form, which can be most of them, give no value. Two sites that lead to one form count once, and a quantity is over those that have it in all its methods. The methods share their atoms, so they can agree on a difference that is only the sample's scatter."], "members": [{"member": "In:Ga:Zn = 5:0:1, cooled at 30 K/ps", "note": "Over 11 values, with a standard error of about 0.09. In 8, the form is shallow in r²SCAN, and may ionise in a larger cell. In 2, the form lies over another that a wider search found at its site. In 11, the form is of a sort that in HSE06 is almost never as stable as charge +1, except in Ga-rich films with no In. In 3, the form relaxes to another structure in HSE06.", "r²SCAN": -0.05, "LAK": -0.06, "HSE06": -0.07}, {"member": "In:Ga:Zn = 4:1:1, cooled at 10 K/ps", "note": "Over 13 values, with a standard error of about 0.05. In 9, the form is shallow in r²SCAN, and may ionise in a larger cell. In 8, the form lies over another that a wider search found at its site. In 13, the form is of a sort that in HSE06 is almost never as stable as charge +1, except in Ga-rich films with no In. In 5, the form leaves a lasting rearrangement of the film. In 1, the form relaxes to another structure in HSE06.", "r²SCAN": -0.03, "LAK": -0.03, "HSE06": -0.04}, {"member": "In:Ga:Zn = 3:2:1, cooled at 10 K/ps", "note": "Over 12 values, with a standard error of about 0.07. In 8, the form is shallow in r²SCAN, and may ionise in a larger cell. In 5, the form lies over another that a wider search found at its site. In 12, the form is of a sort that in HSE06 is almost never as stable as charge +1, except in Ga-rich films with no In. In 4, the form leaves a lasting rearrangement of the film.", "r²SCAN": -0.12, "LAK": -0.14, "HSE06": -0.15}, {"member": "In:Ga:Zn = 2:3:1, cooled at 10 K/ps", "note": "Over 5 values, with a standard error of about 0.14. In 5, the form is of a sort that in HSE06 is almost never as stable as charge +1, except in Ga-rich films with no In. In 1, the form lies over another that a wider search found at its site.", "r²SCAN": -0.08, "LAK": -0.09, "HSE06": -0.09}], "agreement": {"margin": 0.19, "all methods": {"on_each_member's_sign": {"agree": 0, "disagree": 0, "too_close_to_tell": 4}, "on_each_pair's_order": {"agree": 0, "disagree": 0, "too_close_to_tell": 6}}, "LAK against r²SCAN": {"on_each_member's_sign": {"agree": 0, "disagree": 0, "too_close_to_tell": 4}, "on_each_pair's_order": {"agree": 0, "disagree": 0, "too_close_to_tell": 6}, "mean_difference": -0.01, "mean_absolute_difference_as_percent_of_the_mean_size": null, "mean_absolute_difference_in_changes_between_members_as_percent_of_their_mean_size": null}, "HSE06 against r²SCAN": {"on_each_member's_sign": {"agree": 0, "disagree": 0, "too_close_to_tell": 4}, "on_each_pair's_order": {"agree": 0, "disagree": 0, "too_close_to_tell": 6}, "mean_difference": -0.0175, "mean_absolute_difference_as_percent_of_the_mean_size": null, "mean_absolute_difference_in_changes_between_members_as_percent_of_their_mean_size": null}}}, {"quantity": "the mean over a film of the O 1s shift of the most changed O within 4 Å at charge +1, with the hole, in eV", "methods_and_checks": ["Plane-wave PAW DFT in VASP 6.6.1, with the potentials In_d, Ga_d_GW, Zn, O and H, at 450 eV, in a periodic amorphous cell of about 72 metal atoms, made self-consistent at the one k-point (¼, ¼, ¼). Each run begins with a rough one in PBEsol, which in a charged cell gives a BRMIX warning, as it starts from neutral atoms. Every run is a single point at a structure that r²SCAN relaxed in our DFT code, in a cell that a learned potential had quenched. A defect's structure is a minimum from a search about one site. It needn't be the lowest there, nor its charge the stable one. The cell has one defect for about 100 O, and a uniform background cancels any charge. Its O are matched to the perfect film's by the least movement, which also names any vacant site, and a distance from the defect is from the nearest of that site and its H. r²SCAN and LAK are meta-GGAs, and HSE06 is a screened hybrid. A shift is a core electron's binding energy, as XPS sees it, less its element's mean in the perfect cell. An initial-state shift has no hole, and is that of the depth of r²SCAN's 1s level, for the metals too. A shift with the hole comes from the cost in total energy of taking an electron from one atom's O 1s, In 3d, Ga 2p or Zn 2p shell and out of the cell, while the valence electrons relax, without spin, and the atoms and the other core electrons are held. That cost less the 1s level's depth is set against its mean over eight O, or two atoms of that metal, drawn at random from the perfect cell, and the difference is added to the initial-state shift. A defect's cell is aligned with the perfect one on the levels of the half of the atoms that lie furthest from the defect. The atoms described are any hydroxyl's O, the nearest metal to any H on metal and, where electrons are trapped, the nearby metal or pair of metals whose spheres gain most s electrons in r²SCAN. Beside an H, those must also match the metals that hold the electrons in our DFT code. If that leaves no O or no metal, the most changed one is added, which is that within 4 Å whose 1s level the defect moves most, up or down. In, Ga and Zn count as bonded to O within 2.65, 2.35 and 2.5 Å, and to H within 2.45, 2.2 and 2.25, and H to O within 1.3. An initial-state shift can have the wrong sign beside a defect: in our first 450 or so defects, r²SCAN's hole added 0.4 to 1.0 eV at a hydroxyl, and took 0.3 to 1.0 eV from a metal with trapped electrons, 0.2 ± 0.1 from a hydride's metal and 0.1 ± 0.2 from an O beside a vacancy. Beside a charged defect that was alone, with no free carriers, the shifts would be roughly 0.2 eV higher for each positive charge and lower for each negative one, which can be 100% of them, and that isn't added. The few drawn atoms leave the zero of the shifts with a hole unsure by about 0.04 eV, or 8% of a shift of 0.5 eV. In five defects' cells, a cutoff of 600 eV or four k-points moved r²SCAN's shifts by at most 0.01 eV, or 2% of their mean size. Between gases, such shifts were within about 5% of those of PySCF with all electrons, though each metal had only two or three gases. No larger cell was tried, and no second code has repeated a film. Against hydroxyls' measured O 1s shifts in eight crystalline hydroxides and oxyhydroxides, r²SCAN's were 14% (0.16 eV) off on average, mostly too small, which passes our bar of 25%. LAK's and HSE06's were 12% off. In amorphous InGaZnO₄, ZnGa₂O₄ and ZnAl₂O₄, seven separations of O 1s from a metal's line, less the same in that metal's own oxide, were 92% (0.23 eV) off in r²SCAN, which misses that bar, though the sources themselves scatter by 0.1 to 0.3 eV. The shifts of metal–metal bonds in GaSe and InSe had the right sign and were 33% too small, but are too few for a test. No shift at a vacancy or a hydride was checked. Sites with no such form, which can be most of them, give no value. Two sites that lead to one form count once, and a quantity is over those that have it in all its methods. The methods share their atoms, so they can agree on a difference that is only the sample's scatter."], "members": [{"member": "In:Ga:Zn = 5:0:1, cooled at 30 K/ps", "note": "Over 21 values, with a standard error of about 0.07. In 3, the form leaves a lasting rearrangement of the film. In 1, the form lies over another that a wider search found at its site.", "r²SCAN": 0.18, "LAK": 0.19, "HSE06": 0.19}, {"member": "In:Ga:Zn = 4:1:1, cooled at 10 K/ps", "note": "Over 21 values, with a standard error of about 0.09. In 1, the form lies over another that a wider search found at its site. In 1, the form leaves a lasting rearrangement of the film.", "r²SCAN": 0.39, "LAK": 0.4, "HSE06": 0.41}, {"member": "In:Ga:Zn = 3:2:1, cooled at 10 K/ps", "note": "Over 25 values, with a standard error of about 0.11. In 5, the form leaves a lasting rearrangement of the film. In 2, the form lies over another that a wider search found at its site.", "r²SCAN": 0.46, "LAK": 0.47, "HSE06": 0.48}, {"member": "In:Ga:Zn = 2:3:1, cooled at 10 K/ps", "note": "Over 24 values, with a standard error of about 0.07. In 8, the form leaves a lasting rearrangement of the film.", "r²SCAN": 0.14, "LAK": 0.15, "HSE06": 0.15}, {"member": "In:Ga:Zn = 1:4:1, cooled at 10 K/ps", "note": "Over 24 values, with a standard error of about 0.10. In 1, the form leaves a lasting rearrangement of the film.", "r²SCAN": 0.37, "LAK": 0.38, "HSE06": 0.39}, {"member": "In:Ga:Zn = 0:5:1, cooled at 10 K/ps", "note": "Over 24 values, with a standard error of about 0.12. In 7, the form leaves a lasting rearrangement of the film.", "r²SCAN": 0.07, "LAK": 0.07, "HSE06": 0.07}], "agreement": {"margin": 0.17, "all methods": {"on_each_member's_sign": {"agree": 4, "disagree": 0, "too_close_to_tell": 2}, "on_each_pair's_order": {"agree": 9, "disagree": 0, "too_close_to_tell": 6}}, "LAK against r²SCAN": {"on_each_member's_sign": {"agree": 4, "disagree": 0, "too_close_to_tell": 2}, "on_each_pair's_order": {"agree": 9, "disagree": 0, "too_close_to_tell": 6}, "mean_difference": 0.00833, "mean_absolute_difference_as_percent_of_the_mean_size": 3.1, "mean_absolute_difference_in_changes_between_members_as_percent_of_their_mean_size": 1.7}, "HSE06 against r²SCAN": {"on_each_member's_sign": {"agree": 4, "disagree": 0, "too_close_to_tell": 2}, "on_each_pair's_order": {"agree": 9, "disagree": 0, "too_close_to_tell": 6}, "mean_difference": 0.0133, "mean_absolute_difference_as_percent_of_the_mean_size": 5.0, "mean_absolute_difference_in_changes_between_members_as_percent_of_their_mean_size": 4.8}}}, {"quantity": "the mean over a film of the O 1s shift of the most changed O within 4 Å at charge −1 (with two electrons trapped on metals), with the hole, in eV", "methods_and_checks": ["Plane-wave PAW DFT in VASP 6.6.1, with the potentials In_d, Ga_d_GW, Zn, O and H, at 450 eV, in a periodic amorphous cell of about 72 metal atoms, made self-consistent at the one k-point (¼, ¼, ¼). Each run begins with a rough one in PBEsol, which in a charged cell gives a BRMIX warning, as it starts from neutral atoms. Every run is a single point at a structure that r²SCAN relaxed in our DFT code, in a cell that a learned potential had quenched. A defect's structure is a minimum from a search about one site. It needn't be the lowest there, nor its charge the stable one. The cell has one defect for about 100 O, and a uniform background cancels any charge. Its O are matched to the perfect film's by the least movement, which also names any vacant site, and a distance from the defect is from the nearest of that site and its H. r²SCAN and LAK are meta-GGAs, and HSE06 is a screened hybrid. A shift is a core electron's binding energy, as XPS sees it, less its element's mean in the perfect cell. An initial-state shift has no hole, and is that of the depth of r²SCAN's 1s level, for the metals too. A shift with the hole comes from the cost in total energy of taking an electron from one atom's O 1s, In 3d, Ga 2p or Zn 2p shell and out of the cell, while the valence electrons relax, without spin, and the atoms and the other core electrons are held. That cost less the 1s level's depth is set against its mean over eight O, or two atoms of that metal, drawn at random from the perfect cell, and the difference is added to the initial-state shift. A defect's cell is aligned with the perfect one on the levels of the half of the atoms that lie furthest from the defect. The atoms described are any hydroxyl's O, the nearest metal to any H on metal and, where electrons are trapped, the nearby metal or pair of metals whose spheres gain most s electrons in r²SCAN. Beside an H, those must also match the metals that hold the electrons in our DFT code. If that leaves no O or no metal, the most changed one is added, which is that within 4 Å whose 1s level the defect moves most, up or down. In, Ga and Zn count as bonded to O within 2.65, 2.35 and 2.5 Å, and to H within 2.45, 2.2 and 2.25, and H to O within 1.3. An initial-state shift can have the wrong sign beside a defect: in our first 450 or so defects, r²SCAN's hole added 0.4 to 1.0 eV at a hydroxyl, and took 0.3 to 1.0 eV from a metal with trapped electrons, 0.2 ± 0.1 from a hydride's metal and 0.1 ± 0.2 from an O beside a vacancy. Beside a charged defect that was alone, with no free carriers, the shifts would be roughly 0.2 eV higher for each positive charge and lower for each negative one, which can be 100% of them, and that isn't added. The few drawn atoms leave the zero of the shifts with a hole unsure by about 0.04 eV, or 8% of a shift of 0.5 eV. In five defects' cells, a cutoff of 600 eV or four k-points moved r²SCAN's shifts by at most 0.01 eV, or 2% of their mean size. Between gases, such shifts were within about 5% of those of PySCF with all electrons, though each metal had only two or three gases. No larger cell was tried, and no second code has repeated a film. Against hydroxyls' measured O 1s shifts in eight crystalline hydroxides and oxyhydroxides, r²SCAN's were 14% (0.16 eV) off on average, mostly too small, which passes our bar of 25%. LAK's and HSE06's were 12% off. In amorphous InGaZnO₄, ZnGa₂O₄ and ZnAl₂O₄, seven separations of O 1s from a metal's line, less the same in that metal's own oxide, were 92% (0.23 eV) off in r²SCAN, which misses that bar, though the sources themselves scatter by 0.1 to 0.3 eV. The shifts of metal–metal bonds in GaSe and InSe had the right sign and were 33% too small, but are too few for a test. No shift at a vacancy or a hydride was checked. Sites with no such form, which can be most of them, give no value. Two sites that lead to one form count once, and a quantity is over those that have it in all its methods. The methods share their atoms, so they can agree on a difference that is only the sample's scatter."], "members": [{"member": "In:Ga:Zn = 5:0:1, cooled at 30 K/ps", "note": "Over 13 values, with a standard error of about 0.09. In 10, the form is shallow in r²SCAN, and may ionise in a larger cell. In 3, the form lies over another that a wider search found at its site. In 13, the form is of a sort that in HSE06 is almost never as stable as charge +1, except in Ga-rich films with no In. In 4, the form relaxes to another structure in HSE06.", "r²SCAN": -0.34, "LAK": -0.35, "HSE06": -0.36}, {"member": "In:Ga:Zn = 4:1:1, cooled at 10 K/ps", "note": "Over 23 values, with a standard error of about 0.11. In 16, the form is shallow in r²SCAN, and may ionise in a larger cell. In 23, the form is of a sort that in HSE06 is almost never as stable as charge +1, except in Ga-rich films with no In. In 2, the form relaxes to another structure in HSE06. In 13, the form lies over another that a wider search found at its site. In 6, the form leaves a lasting rearrangement of the film.", "r²SCAN": -0.35, "LAK": -0.36, "HSE06": -0.37}, {"member": "In:Ga:Zn = 3:2:1, cooled at 10 K/ps", "note": "Over 32 values, with a standard error of about 0.09. In 22, the form is shallow in r²SCAN, and may ionise in a larger cell. In 14, the form lies over another that a wider search found at its site. In 32, the form is of a sort that in HSE06 is almost never as stable as charge +1, except in Ga-rich films with no In. In 9, the form leaves a lasting rearrangement of the film.", "r²SCAN": -0.31, "LAK": -0.33, "HSE06": -0.33}, {"member": "In:Ga:Zn = 2:3:1, cooled at 10 K/ps", "note": "Over 30 values, with a standard error of about 0.10. In 14, the form is shallow in r²SCAN, and may ionise in a larger cell. In 14, the form lies over another that a wider search found at its site. In 30, the form is of a sort that in HSE06 is almost never as stable as charge +1, except in Ga-rich films with no In. In 5, the form leaves a lasting rearrangement of the film. In 1, the form relaxes to another structure in HSE06.", "r²SCAN": -0.3, "LAK": -0.32, "HSE06": -0.32}, {"member": "In:Ga:Zn = 1:4:1, cooled at 10 K/ps", "note": "Over 26 values, with a standard error of about 0.10. In 13, the form lies over another that a wider search found at its site. In 26, the form is of a sort that in HSE06 is almost never as stable as charge +1, except in Ga-rich films with no In. In 4, the form leaves a lasting rearrangement of the film. In 6, the form is shallow in r²SCAN, and may ionise in a larger cell.", "r²SCAN": -0.34, "LAK": -0.35, "HSE06": -0.35}, {"member": "In:Ga:Zn = 0:5:1, cooled at 10 K/ps", "note": "Over 27 values, with a standard error of about 0.09. In 27, the form is of a sort that in HSE06 is almost never as stable as charge +1, except in Ga-rich films with no In. In 9, the form lies over another that a wider search found at its site. In 2, the form leaves a lasting rearrangement of the film.", "r²SCAN": -0.46, "LAK": -0.47, "HSE06": -0.48}], "agreement": {"margin": 0.16, "all methods": {"on_each_member's_sign": {"agree": 6, "disagree": 0}, "on_each_pair's_order": {"agree": 0, "disagree": 0, "too_close_to_tell": 15}}, "LAK against r²SCAN": {"on_each_member's_sign": {"agree": 6, "disagree": 0}, "on_each_pair's_order": {"agree": 0, "disagree": 0, "too_close_to_tell": 15}, "mean_difference": -0.0133, "mean_absolute_difference_as_percent_of_the_mean_size": 3.8, "mean_absolute_difference_in_changes_between_members_as_percent_of_their_mean_size": null}, "HSE06 against r²SCAN": {"on_each_member's_sign": {"agree": 6, "disagree": 0}, "on_each_pair's_order": {"agree": 0, "disagree": 0, "too_close_to_tell": 15}, "mean_difference": -0.0183, "mean_absolute_difference_as_percent_of_the_mean_size": 5.2, "mean_absolute_difference_in_changes_between_members_as_percent_of_their_mean_size": null}}}, {"quantity": "the mean over a film of the change from the perfect film in the mean initial-state shift of the O within 4 Å of the defect at charge +1, in eV", "methods_and_checks": ["Plane-wave PAW DFT in VASP 6.6.1, with the potentials In_d, Ga_d_GW, Zn, O and H, at 450 eV, in a periodic amorphous cell of about 72 metal atoms, made self-consistent at the one k-point (¼, ¼, ¼). Each run begins with a rough one in PBEsol, which in a charged cell gives a BRMIX warning, as it starts from neutral atoms. Every run is a single point at a structure that r²SCAN relaxed in our DFT code, in a cell that a learned potential had quenched. A defect's structure is a minimum from a search about one site. It needn't be the lowest there, nor its charge the stable one. The cell has one defect for about 100 O, and a uniform background cancels any charge. Its O are matched to the perfect film's by the least movement, which also names any vacant site, and a distance from the defect is from the nearest of that site and its H. r²SCAN and LAK are meta-GGAs, and HSE06 is a screened hybrid. A shift is a core electron's binding energy, as XPS sees it, less its element's mean in the perfect cell. An initial-state shift has no hole, and is that of the depth of r²SCAN's 1s level, for the metals too. A shift with the hole comes from the cost in total energy of taking an electron from one atom's O 1s, In 3d, Ga 2p or Zn 2p shell and out of the cell, while the valence electrons relax, without spin, and the atoms and the other core electrons are held. That cost less the 1s level's depth is set against its mean over eight O, or two atoms of that metal, drawn at random from the perfect cell, and the difference is added to the initial-state shift. A defect's cell is aligned with the perfect one on the levels of the half of the atoms that lie furthest from the defect. The atoms described are any hydroxyl's O, the nearest metal to any H on metal and, where electrons are trapped, the nearby metal or pair of metals whose spheres gain most s electrons in r²SCAN. Beside an H, those must also match the metals that hold the electrons in our DFT code. If that leaves no O or no metal, the most changed one is added, which is that within 4 Å whose 1s level the defect moves most, up or down. In, Ga and Zn count as bonded to O within 2.65, 2.35 and 2.5 Å, and to H within 2.45, 2.2 and 2.25, and H to O within 1.3. An initial-state shift can have the wrong sign beside a defect: in our first 450 or so defects, r²SCAN's hole added 0.4 to 1.0 eV at a hydroxyl, and took 0.3 to 1.0 eV from a metal with trapped electrons, 0.2 ± 0.1 from a hydride's metal and 0.1 ± 0.2 from an O beside a vacancy. Beside a charged defect that was alone, with no free carriers, the shifts would be roughly 0.2 eV higher for each positive charge and lower for each negative one, which can be 100% of them, and that isn't added. The few drawn atoms leave the zero of the shifts with a hole unsure by about 0.04 eV, or 8% of a shift of 0.5 eV. In five defects' cells, a cutoff of 600 eV or four k-points moved r²SCAN's shifts by at most 0.01 eV, or 2% of their mean size. Between gases, such shifts were within about 5% of those of PySCF with all electrons, though each metal had only two or three gases. No larger cell was tried, and no second code has repeated a film. Against hydroxyls' measured O 1s shifts in eight crystalline hydroxides and oxyhydroxides, r²SCAN's were 14% (0.16 eV) off on average, mostly too small, which passes our bar of 25%. LAK's and HSE06's were 12% off. In amorphous InGaZnO₄, ZnGa₂O₄ and ZnAl₂O₄, seven separations of O 1s from a metal's line, less the same in that metal's own oxide, were 92% (0.23 eV) off in r²SCAN, which misses that bar, though the sources themselves scatter by 0.1 to 0.3 eV. The shifts of metal–metal bonds in GaSe and InSe had the right sign and were 33% too small, but are too few for a test. No shift at a vacancy or a hydride was checked. Sites with no such form, which can be most of them, give no value. Two sites that lead to one form count once, and a quantity is over those that have it in all its methods. The methods share their atoms, so they can agree on a difference that is only the sample's scatter."], "members": [{"member": "In:Ga:Zn = 5:0:1, cooled at 30 K/ps", "note": "Over 21 values, with a standard error of about 0.02. In 3, the form leaves a lasting rearrangement of the film. In 1, the form lies over another that a wider search found at its site.", "r²SCAN": 0.1}, {"member": "In:Ga:Zn = 4:1:1, cooled at 10 K/ps", "note": "Over 21 values, with a standard error of about 0.02. In 1, the form lies over another that a wider search found at its site. In 1, the form leaves a lasting rearrangement of the film.", "r²SCAN": 0.15}, {"member": "In:Ga:Zn = 3:2:1, cooled at 10 K/ps", "note": "Over 25 values, with a standard error of about 0.02. In 5, the form leaves a lasting rearrangement of the film. In 2, the form lies over another that a wider search found at its site.", "r²SCAN": 0.11}, {"member": "In:Ga:Zn = 2:3:1, cooled at 10 K/ps", "note": "Over 24 values, with a standard error of about 0.03. In 8, the form leaves a lasting rearrangement of the film.", "r²SCAN": 0.09}, {"member": "In:Ga:Zn = 1:4:1, cooled at 10 K/ps", "note": "Over 24 values, with a standard error of about 0.03. In 1, the form leaves a lasting rearrangement of the film.", "r²SCAN": 0.13}, {"member": "In:Ga:Zn = 0:5:1, cooled at 10 K/ps", "note": "Over 24 values, with a standard error of about 0.02. In 7, the form leaves a lasting rearrangement of the film.", "r²SCAN": 0.11}]}, {"quantity": "the mean over a film of the change from the perfect film in the mean initial-state shift of the O within 4 Å of the defect at charge −1 (with two electrons trapped on metals), in eV", "methods_and_checks": ["Plane-wave PAW DFT in VASP 6.6.1, with the potentials In_d, Ga_d_GW, Zn, O and H, at 450 eV, in a periodic amorphous cell of about 72 metal atoms, made self-consistent at the one k-point (¼, ¼, ¼). Each run begins with a rough one in PBEsol, which in a charged cell gives a BRMIX warning, as it starts from neutral atoms. Every run is a single point at a structure that r²SCAN relaxed in our DFT code, in a cell that a learned potential had quenched. A defect's structure is a minimum from a search about one site. It needn't be the lowest there, nor its charge the stable one. The cell has one defect for about 100 O, and a uniform background cancels any charge. Its O are matched to the perfect film's by the least movement, which also names any vacant site, and a distance from the defect is from the nearest of that site and its H. r²SCAN and LAK are meta-GGAs, and HSE06 is a screened hybrid. A shift is a core electron's binding energy, as XPS sees it, less its element's mean in the perfect cell. An initial-state shift has no hole, and is that of the depth of r²SCAN's 1s level, for the metals too. A shift with the hole comes from the cost in total energy of taking an electron from one atom's O 1s, In 3d, Ga 2p or Zn 2p shell and out of the cell, while the valence electrons relax, without spin, and the atoms and the other core electrons are held. That cost less the 1s level's depth is set against its mean over eight O, or two atoms of that metal, drawn at random from the perfect cell, and the difference is added to the initial-state shift. A defect's cell is aligned with the perfect one on the levels of the half of the atoms that lie furthest from the defect. The atoms described are any hydroxyl's O, the nearest metal to any H on metal and, where electrons are trapped, the nearby metal or pair of metals whose spheres gain most s electrons in r²SCAN. Beside an H, those must also match the metals that hold the electrons in our DFT code. If that leaves no O or no metal, the most changed one is added, which is that within 4 Å whose 1s level the defect moves most, up or down. In, Ga and Zn count as bonded to O within 2.65, 2.35 and 2.5 Å, and to H within 2.45, 2.2 and 2.25, and H to O within 1.3. An initial-state shift can have the wrong sign beside a defect: in our first 450 or so defects, r²SCAN's hole added 0.4 to 1.0 eV at a hydroxyl, and took 0.3 to 1.0 eV from a metal with trapped electrons, 0.2 ± 0.1 from a hydride's metal and 0.1 ± 0.2 from an O beside a vacancy. Beside a charged defect that was alone, with no free carriers, the shifts would be roughly 0.2 eV higher for each positive charge and lower for each negative one, which can be 100% of them, and that isn't added. The few drawn atoms leave the zero of the shifts with a hole unsure by about 0.04 eV, or 8% of a shift of 0.5 eV. In five defects' cells, a cutoff of 600 eV or four k-points moved r²SCAN's shifts by at most 0.01 eV, or 2% of their mean size. Between gases, such shifts were within about 5% of those of PySCF with all electrons, though each metal had only two or three gases. No larger cell was tried, and no second code has repeated a film. Against hydroxyls' measured O 1s shifts in eight crystalline hydroxides and oxyhydroxides, r²SCAN's were 14% (0.16 eV) off on average, mostly too small, which passes our bar of 25%. LAK's and HSE06's were 12% off. In amorphous InGaZnO₄, ZnGa₂O₄ and ZnAl₂O₄, seven separations of O 1s from a metal's line, less the same in that metal's own oxide, were 92% (0.23 eV) off in r²SCAN, which misses that bar, though the sources themselves scatter by 0.1 to 0.3 eV. The shifts of metal–metal bonds in GaSe and InSe had the right sign and were 33% too small, but are too few for a test. No shift at a vacancy or a hydride was checked. Sites with no such form, which can be most of them, give no value. Two sites that lead to one form count once, and a quantity is over those that have it in all its methods. The methods share their atoms, so they can agree on a difference that is only the sample's scatter."], "members": [{"member": "In:Ga:Zn = 5:0:1, cooled at 30 K/ps", "note": "Over 13 values, with a standard error of about 0.02. In 10, the form is shallow in r²SCAN, and may ionise in a larger cell. In 3, the form lies over another that a wider search found at its site. In 13, the form is of a sort that in HSE06 is almost never as stable as charge +1, except in Ga-rich films with no In. In 4, the form relaxes to another structure in HSE06.", "r²SCAN": -0.06}, {"member": "In:Ga:Zn = 4:1:1, cooled at 10 K/ps", "note": "Over 23 values, with a standard error of about 0.01. In 16, the form is shallow in r²SCAN, and may ionise in a larger cell. In 23, the form is of a sort that in HSE06 is almost never as stable as charge +1, except in Ga-rich films with no In. In 2, the form relaxes to another structure in HSE06. In 13, the form lies over another that a wider search found at its site. In 6, the form leaves a lasting rearrangement of the film.", "r²SCAN": -0.05}, {"member": "In:Ga:Zn = 3:2:1, cooled at 10 K/ps", "note": "Over 32 values, with a standard error of about 0.02. In 22, the form is shallow in r²SCAN, and may ionise in a larger cell. In 14, the form lies over another that a wider search found at its site. In 32, the form is of a sort that in HSE06 is almost never as stable as charge +1, except in Ga-rich films with no In. In 9, the form leaves a lasting rearrangement of the film.", "r²SCAN": -0.04}, {"member": "In:Ga:Zn = 2:3:1, cooled at 10 K/ps", "note": "Over 30 values, with a standard error of about 0.02. In 14, the form is shallow in r²SCAN, and may ionise in a larger cell. In 14, the form lies over another that a wider search found at its site. In 30, the form is of a sort that in HSE06 is almost never as stable as charge +1, except in Ga-rich films with no In. In 5, the form leaves a lasting rearrangement of the film. In 1, the form relaxes to another structure in HSE06.", "r²SCAN": -0.05}, {"member": "In:Ga:Zn = 1:4:1, cooled at 10 K/ps", "note": "Over 26 values, with a standard error of about 0.02. In 13, the form lies over another that a wider search found at its site. In 26, the form is of a sort that in HSE06 is almost never as stable as charge +1, except in Ga-rich films with no In. In 4, the form leaves a lasting rearrangement of the film. In 6, the form is shallow in r²SCAN, and may ionise in a larger cell.", "r²SCAN": -0.08}, {"member": "In:Ga:Zn = 0:5:1, cooled at 10 K/ps", "note": "Over 27 values, with a standard error of about 0.01. In 27, the form is of a sort that in HSE06 is almost never as stable as charge +1, except in Ga-rich films with no In. In 9, the form lies over another that a wider search found at its site. In 2, the form leaves a lasting rearrangement of the film.", "r²SCAN": -0.14}]}, {"quantity": "the mean over a film of the change from the perfect film in the number of the cell's O with an initial-state shift of over +0.8 eV at charge +1", "methods_and_checks": ["Plane-wave PAW DFT in VASP 6.6.1, with the potentials In_d, Ga_d_GW, Zn, O and H, at 450 eV, in a periodic amorphous cell of about 72 metal atoms, made self-consistent at the one k-point (¼, ¼, ¼). Each run begins with a rough one in PBEsol, which in a charged cell gives a BRMIX warning, as it starts from neutral atoms. Every run is a single point at a structure that r²SCAN relaxed in our DFT code, in a cell that a learned potential had quenched. A defect's structure is a minimum from a search about one site. It needn't be the lowest there, nor its charge the stable one. The cell has one defect for about 100 O, and a uniform background cancels any charge. Its O are matched to the perfect film's by the least movement, which also names any vacant site, and a distance from the defect is from the nearest of that site and its H. r²SCAN and LAK are meta-GGAs, and HSE06 is a screened hybrid. A shift is a core electron's binding energy, as XPS sees it, less its element's mean in the perfect cell. An initial-state shift has no hole, and is that of the depth of r²SCAN's 1s level, for the metals too. A shift with the hole comes from the cost in total energy of taking an electron from one atom's O 1s, In 3d, Ga 2p or Zn 2p shell and out of the cell, while the valence electrons relax, without spin, and the atoms and the other core electrons are held. That cost less the 1s level's depth is set against its mean over eight O, or two atoms of that metal, drawn at random from the perfect cell, and the difference is added to the initial-state shift. A defect's cell is aligned with the perfect one on the levels of the half of the atoms that lie furthest from the defect. The atoms described are any hydroxyl's O, the nearest metal to any H on metal and, where electrons are trapped, the nearby metal or pair of metals whose spheres gain most s electrons in r²SCAN. Beside an H, those must also match the metals that hold the electrons in our DFT code. If that leaves no O or no metal, the most changed one is added, which is that within 4 Å whose 1s level the defect moves most, up or down. In, Ga and Zn count as bonded to O within 2.65, 2.35 and 2.5 Å, and to H within 2.45, 2.2 and 2.25, and H to O within 1.3. An initial-state shift can have the wrong sign beside a defect: in our first 450 or so defects, r²SCAN's hole added 0.4 to 1.0 eV at a hydroxyl, and took 0.3 to 1.0 eV from a metal with trapped electrons, 0.2 ± 0.1 from a hydride's metal and 0.1 ± 0.2 from an O beside a vacancy. Beside a charged defect that was alone, with no free carriers, the shifts would be roughly 0.2 eV higher for each positive charge and lower for each negative one, which can be 100% of them, and that isn't added. The few drawn atoms leave the zero of the shifts with a hole unsure by about 0.04 eV, or 8% of a shift of 0.5 eV. In five defects' cells, a cutoff of 600 eV or four k-points moved r²SCAN's shifts by at most 0.01 eV, or 2% of their mean size. Between gases, such shifts were within about 5% of those of PySCF with all electrons, though each metal had only two or three gases. No larger cell was tried, and no second code has repeated a film. Against hydroxyls' measured O 1s shifts in eight crystalline hydroxides and oxyhydroxides, r²SCAN's were 14% (0.16 eV) off on average, mostly too small, which passes our bar of 25%. LAK's and HSE06's were 12% off. In amorphous InGaZnO₄, ZnGa₂O₄ and ZnAl₂O₄, seven separations of O 1s from a metal's line, less the same in that metal's own oxide, were 92% (0.23 eV) off in r²SCAN, which misses that bar, though the sources themselves scatter by 0.1 to 0.3 eV. The shifts of metal–metal bonds in GaSe and InSe had the right sign and were 33% too small, but are too few for a test. No shift at a vacancy or a hydride was checked. Sites with no such form, which can be most of them, give no value. Two sites that lead to one form count once, and a quantity is over those that have it in all its methods. The methods share their atoms, so they can agree on a difference that is only the sample's scatter."], "members": [{"member": "In:Ga:Zn = 5:0:1, cooled at 30 K/ps", "note": "Over 21 values, with a standard error of about 0.10. In 3, the form leaves a lasting rearrangement of the film. In 1, the form lies over another that a wider search found at its site.", "r²SCAN": 0.1}, {"member": "In:Ga:Zn = 4:1:1, cooled at 10 K/ps", "note": "Over 21 values, with a standard error of about 0.13. In 1, the form lies over another that a wider search found at its site. In 1, the form leaves a lasting rearrangement of the film.", "r²SCAN": 0.57}, {"member": "In:Ga:Zn = 3:2:1, cooled at 10 K/ps", "note": "Over 25 values, with a standard error of about 0.19. In 5, the form leaves a lasting rearrangement of the film. In 2, the form lies over another that a wider search found at its site.", "r²SCAN": 0.6}, {"member": "In:Ga:Zn = 2:3:1, cooled at 10 K/ps", "note": "Over 24 values, with a standard error of about 0.19. In 8, the form leaves a lasting rearrangement of the film.", "r²SCAN": 0.17}, {"member": "In:Ga:Zn = 1:4:1, cooled at 10 K/ps", "note": "Over 24 values, with a standard error of about 0.25. In 1, the form leaves a lasting rearrangement of the film.", "r²SCAN": 0.58}, {"member": "In:Ga:Zn = 0:5:1, cooled at 10 K/ps", "note": "Over 24 values, with a standard error of about 0.24. In 7, the form leaves a lasting rearrangement of the film.", "r²SCAN": 0.83}]}, {"quantity": "the mean over a film of the change from the perfect film in the number of the cell's O with an initial-state shift of over +0.8 eV at charge −1 (with two electrons trapped on metals)", "methods_and_checks": ["Plane-wave PAW DFT in VASP 6.6.1, with the potentials In_d, Ga_d_GW, Zn, O and H, at 450 eV, in a periodic amorphous cell of about 72 metal atoms, made self-consistent at the one k-point (¼, ¼, ¼). Each run begins with a rough one in PBEsol, which in a charged cell gives a BRMIX warning, as it starts from neutral atoms. Every run is a single point at a structure that r²SCAN relaxed in our DFT code, in a cell that a learned potential had quenched. A defect's structure is a minimum from a search about one site. It needn't be the lowest there, nor its charge the stable one. The cell has one defect for about 100 O, and a uniform background cancels any charge. Its O are matched to the perfect film's by the least movement, which also names any vacant site, and a distance from the defect is from the nearest of that site and its H. r²SCAN and LAK are meta-GGAs, and HSE06 is a screened hybrid. A shift is a core electron's binding energy, as XPS sees it, less its element's mean in the perfect cell. An initial-state shift has no hole, and is that of the depth of r²SCAN's 1s level, for the metals too. A shift with the hole comes from the cost in total energy of taking an electron from one atom's O 1s, In 3d, Ga 2p or Zn 2p shell and out of the cell, while the valence electrons relax, without spin, and the atoms and the other core electrons are held. That cost less the 1s level's depth is set against its mean over eight O, or two atoms of that metal, drawn at random from the perfect cell, and the difference is added to the initial-state shift. A defect's cell is aligned with the perfect one on the levels of the half of the atoms that lie furthest from the defect. The atoms described are any hydroxyl's O, the nearest metal to any H on metal and, where electrons are trapped, the nearby metal or pair of metals whose spheres gain most s electrons in r²SCAN. Beside an H, those must also match the metals that hold the electrons in our DFT code. If that leaves no O or no metal, the most changed one is added, which is that within 4 Å whose 1s level the defect moves most, up or down. In, Ga and Zn count as bonded to O within 2.65, 2.35 and 2.5 Å, and to H within 2.45, 2.2 and 2.25, and H to O within 1.3. An initial-state shift can have the wrong sign beside a defect: in our first 450 or so defects, r²SCAN's hole added 0.4 to 1.0 eV at a hydroxyl, and took 0.3 to 1.0 eV from a metal with trapped electrons, 0.2 ± 0.1 from a hydride's metal and 0.1 ± 0.2 from an O beside a vacancy. Beside a charged defect that was alone, with no free carriers, the shifts would be roughly 0.2 eV higher for each positive charge and lower for each negative one, which can be 100% of them, and that isn't added. The few drawn atoms leave the zero of the shifts with a hole unsure by about 0.04 eV, or 8% of a shift of 0.5 eV. In five defects' cells, a cutoff of 600 eV or four k-points moved r²SCAN's shifts by at most 0.01 eV, or 2% of their mean size. Between gases, such shifts were within about 5% of those of PySCF with all electrons, though each metal had only two or three gases. No larger cell was tried, and no second code has repeated a film. Against hydroxyls' measured O 1s shifts in eight crystalline hydroxides and oxyhydroxides, r²SCAN's were 14% (0.16 eV) off on average, mostly too small, which passes our bar of 25%. LAK's and HSE06's were 12% off. In amorphous InGaZnO₄, ZnGa₂O₄ and ZnAl₂O₄, seven separations of O 1s from a metal's line, less the same in that metal's own oxide, were 92% (0.23 eV) off in r²SCAN, which misses that bar, though the sources themselves scatter by 0.1 to 0.3 eV. The shifts of metal–metal bonds in GaSe and InSe had the right sign and were 33% too small, but are too few for a test. No shift at a vacancy or a hydride was checked. Sites with no such form, which can be most of them, give no value. Two sites that lead to one form count once, and a quantity is over those that have it in all its methods. The methods share their atoms, so they can agree on a difference that is only the sample's scatter."], "members": [{"member": "In:Ga:Zn = 5:0:1, cooled at 30 K/ps", "note": "Over 13 values, with a standard error of about 0.08. In 10, the form is shallow in r²SCAN, and may ionise in a larger cell. In 3, the form lies over another that a wider search found at its site. In 13, the form is of a sort that in HSE06 is almost never as stable as charge +1, except in Ga-rich films with no In. In 4, the form relaxes to another structure in HSE06.", "r²SCAN": 0.08}, {"member": "In:Ga:Zn = 4:1:1, cooled at 10 K/ps", "note": "Over 23 values, with a standard error of about 0.11. In 16, the form is shallow in r²SCAN, and may ionise in a larger cell. In 23, the form is of a sort that in HSE06 is almost never as stable as charge +1, except in Ga-rich films with no In. In 2, the form relaxes to another structure in HSE06. In 13, the form lies over another that a wider search found at its site. In 6, the form leaves a lasting rearrangement of the film.", "r²SCAN": 0.0}, {"member": "In:Ga:Zn = 3:2:1, cooled at 10 K/ps", "note": "Over 32 values, with a standard error of about 0.12. In 22, the form is shallow in r²SCAN, and may ionise in a larger cell. In 14, the form lies over another that a wider search found at its site. In 32, the form is of a sort that in HSE06 is almost never as stable as charge +1, except in Ga-rich films with no In. In 9, the form leaves a lasting rearrangement of the film.", "r²SCAN": 0.06}, {"member": "In:Ga:Zn = 2:3:1, cooled at 10 K/ps", "note": "Over 30 values, with a standard error of about 0.23. In 14, the form is shallow in r²SCAN, and may ionise in a larger cell. In 14, the form lies over another that a wider search found at its site. In 30, the form is of a sort that in HSE06 is almost never as stable as charge +1, except in Ga-rich films with no In. In 5, the form leaves a lasting rearrangement of the film. In 1, the form relaxes to another structure in HSE06.", "r²SCAN": -0.33}, {"member": "In:Ga:Zn = 1:4:1, cooled at 10 K/ps", "note": "Over 26 values, with a standard error of about 0.23. In 13, the form lies over another that a wider search found at its site. In 26, the form is of a sort that in HSE06 is almost never as stable as charge +1, except in Ga-rich films with no In. In 4, the form leaves a lasting rearrangement of the film. In 6, the form is shallow in r²SCAN, and may ionise in a larger cell.", "r²SCAN": -0.08}, {"member": "In:Ga:Zn = 0:5:1, cooled at 10 K/ps", "note": "Over 27 values, with a standard error of about 0.25. In 27, the form is of a sort that in HSE06 is almost never as stable as charge +1, except in Ga-rich films with no In. In 9, the form lies over another that a wider search found at its site. In 2, the form leaves a lasting rearrangement of the film.", "r²SCAN": -0.41}]}, {"quantity": "the mean over a film of the Ga 2p shift of a metal with a share of the trapped electrons at charge −1 (with two electrons trapped on metals), with the hole, in eV", "methods_and_checks": ["Plane-wave PAW DFT in VASP 6.6.1, with the potentials In_d, Ga_d_GW, Zn, O and H, at 450 eV, in a periodic amorphous cell of about 72 metal atoms, made self-consistent at the one k-point (¼, ¼, ¼). Each run begins with a rough one in PBEsol, which in a charged cell gives a BRMIX warning, as it starts from neutral atoms. Every run is a single point at a structure that r²SCAN relaxed in our DFT code, in a cell that a learned potential had quenched. A defect's structure is a minimum from a search about one site. It needn't be the lowest there, nor its charge the stable one. The cell has one defect for about 100 O, and a uniform background cancels any charge. Its O are matched to the perfect film's by the least movement, which also names any vacant site, and a distance from the defect is from the nearest of that site and its H. r²SCAN and LAK are meta-GGAs, and HSE06 is a screened hybrid. A shift is a core electron's binding energy, as XPS sees it, less its element's mean in the perfect cell. An initial-state shift has no hole, and is that of the depth of r²SCAN's 1s level, for the metals too. A shift with the hole comes from the cost in total energy of taking an electron from one atom's O 1s, In 3d, Ga 2p or Zn 2p shell and out of the cell, while the valence electrons relax, without spin, and the atoms and the other core electrons are held. That cost less the 1s level's depth is set against its mean over eight O, or two atoms of that metal, drawn at random from the perfect cell, and the difference is added to the initial-state shift. A defect's cell is aligned with the perfect one on the levels of the half of the atoms that lie furthest from the defect. The atoms described are any hydroxyl's O, the nearest metal to any H on metal and, where electrons are trapped, the nearby metal or pair of metals whose spheres gain most s electrons in r²SCAN. Beside an H, those must also match the metals that hold the electrons in our DFT code. If that leaves no O or no metal, the most changed one is added, which is that within 4 Å whose 1s level the defect moves most, up or down. In, Ga and Zn count as bonded to O within 2.65, 2.35 and 2.5 Å, and to H within 2.45, 2.2 and 2.25, and H to O within 1.3. An initial-state shift can have the wrong sign beside a defect: in our first 450 or so defects, r²SCAN's hole added 0.4 to 1.0 eV at a hydroxyl, and took 0.3 to 1.0 eV from a metal with trapped electrons, 0.2 ± 0.1 from a hydride's metal and 0.1 ± 0.2 from an O beside a vacancy. Beside a charged defect that was alone, with no free carriers, the shifts would be roughly 0.2 eV higher for each positive charge and lower for each negative one, which can be 100% of them, and that isn't added. The few drawn atoms leave the zero of the shifts with a hole unsure by about 0.04 eV, or 8% of a shift of 0.5 eV. In five defects' cells, a cutoff of 600 eV or four k-points moved r²SCAN's shifts by at most 0.01 eV, or 2% of their mean size. Between gases, such shifts were within about 5% of those of PySCF with all electrons, though each metal had only two or three gases. No larger cell was tried, and no second code has repeated a film. Against hydroxyls' measured O 1s shifts in eight crystalline hydroxides and oxyhydroxides, r²SCAN's were 14% (0.16 eV) off on average, mostly too small, which passes our bar of 25%. LAK's and HSE06's were 12% off. In amorphous InGaZnO₄, ZnGa₂O₄ and ZnAl₂O₄, seven separations of O 1s from a metal's line, less the same in that metal's own oxide, were 92% (0.23 eV) off in r²SCAN, which misses that bar, though the sources themselves scatter by 0.1 to 0.3 eV. The shifts of metal–metal bonds in GaSe and InSe had the right sign and were 33% too small, but are too few for a test. No shift at a vacancy or a hydride was checked. Sites with no such form, which can be most of them, give no value. Two sites that lead to one form count once, and a quantity is over those that have it in all its methods. The methods share their atoms, so they can agree on a difference that is only the sample's scatter."], "members": [{"member": "In:Ga:Zn = 4:1:1, cooled at 10 K/ps", "note": "Over 9 values, with a standard error of about 0.07. In 5, the form is shallow in r²SCAN, and may ionise in a larger cell. In 9, the form is of a sort that in HSE06 is almost never as stable as charge +1, except in Ga-rich films with no In. In 1, the form relaxes to another structure in HSE06. In 5, the form lies over another that a wider search found at its site. In 3, the form leaves a lasting rearrangement of the film.", "r²SCAN": -0.38, "LAK": -0.43, "HSE06": -0.4}, {"member": "In:Ga:Zn = 3:2:1, cooled at 10 K/ps", "note": "Over 18 values, with a standard error of about 0.07. In 10, the form is shallow in r²SCAN, and may ionise in a larger cell. In 6, the form lies over another that a wider search found at its site. In 18, the form is of a sort that in HSE06 is almost never as stable as charge +1, except in Ga-rich films with no In. In 7, the form leaves a lasting rearrangement of the film.", "r²SCAN": -0.44, "LAK": -0.47, "HSE06": -0.48}, {"member": "In:Ga:Zn = 2:3:1, cooled at 10 K/ps", "note": "Over 24 values, with a standard error of about 0.06. In 10, the form is shallow in r²SCAN, and may ionise in a larger cell. In 13, the form lies over another that a wider search found at its site. In 24, the form is of a sort that in HSE06 is almost never as stable as charge +1, except in Ga-rich films with no In. In 2, the form leaves a lasting rearrangement of the film. In 1, the form relaxes to another structure in HSE06.", "r²SCAN": -0.56, "LAK": -0.6, "HSE06": -0.6}, {"member": "In:Ga:Zn = 1:4:1, cooled at 10 K/ps", "note": "Over 31 values, with a standard error of about 0.05. In 13, the form lies over another that a wider search found at its site. In 31, the form is of a sort that in HSE06 is almost never as stable as charge +1, except in Ga-rich films with no In. In 5, the form leaves a lasting rearrangement of the film. In 5, the form is shallow in r²SCAN, and may ionise in a larger cell.", "r²SCAN": -0.6, "LAK": -0.62, "HSE06": -0.64}, {"member": "In:Ga:Zn = 0:5:1, cooled at 10 K/ps", "note": "Over 52 values, with a standard error of about 0.03. In 52, the form is of a sort that in HSE06 is almost never as stable as charge +1, except in Ga-rich films with no In. In 16, the form lies over another that a wider search found at its site. In 4, the form leaves a lasting rearrangement of the film.", "r²SCAN": -0.57, "LAK": -0.6, "HSE06": -0.61}], "agreement": {"margin": 0.1, "all methods": {"on_each_member's_sign": {"agree": 5, "disagree": 0}, "on_each_pair's_order": {"agree": 6, "disagree": 0, "too_close_to_tell": 4}}, "LAK against r²SCAN": {"on_each_member's_sign": {"agree": 5, "disagree": 0}, "on_each_pair's_order": {"agree": 6, "disagree": 0, "too_close_to_tell": 4}, "mean_difference": -0.034, "mean_absolute_difference_as_percent_of_the_mean_size": 6.7, "mean_absolute_difference_in_changes_between_members_as_percent_of_their_mean_size": 12.3}, "HSE06 against r²SCAN": {"on_each_member's_sign": {"agree": 5, "disagree": 0}, "on_each_pair's_order": {"agree": 6, "disagree": 0, "too_close_to_tell": 4}, "mean_difference": -0.036, "mean_absolute_difference_as_percent_of_the_mean_size": 7.1, "mean_absolute_difference_in_changes_between_members_as_percent_of_their_mean_size": 7.0}}}, {"quantity": "the mean over a film of the Ga 2p shift of the nearest metal to an H on metal at charge +1, with the hole, in eV", "methods_and_checks": ["Plane-wave PAW DFT in VASP 6.6.1, with the potentials In_d, Ga_d_GW, Zn, O and H, at 450 eV, in a periodic amorphous cell of about 72 metal atoms, made self-consistent at the one k-point (¼, ¼, ¼). Each run begins with a rough one in PBEsol, which in a charged cell gives a BRMIX warning, as it starts from neutral atoms. Every run is a single point at a structure that r²SCAN relaxed in our DFT code, in a cell that a learned potential had quenched. A defect's structure is a minimum from a search about one site. It needn't be the lowest there, nor its charge the stable one. The cell has one defect for about 100 O, and a uniform background cancels any charge. Its O are matched to the perfect film's by the least movement, which also names any vacant site, and a distance from the defect is from the nearest of that site and its H. r²SCAN and LAK are meta-GGAs, and HSE06 is a screened hybrid. A shift is a core electron's binding energy, as XPS sees it, less its element's mean in the perfect cell. An initial-state shift has no hole, and is that of the depth of r²SCAN's 1s level, for the metals too. A shift with the hole comes from the cost in total energy of taking an electron from one atom's O 1s, In 3d, Ga 2p or Zn 2p shell and out of the cell, while the valence electrons relax, without spin, and the atoms and the other core electrons are held. That cost less the 1s level's depth is set against its mean over eight O, or two atoms of that metal, drawn at random from the perfect cell, and the difference is added to the initial-state shift. A defect's cell is aligned with the perfect one on the levels of the half of the atoms that lie furthest from the defect. The atoms described are any hydroxyl's O, the nearest metal to any H on metal and, where electrons are trapped, the nearby metal or pair of metals whose spheres gain most s electrons in r²SCAN. Beside an H, those must also match the metals that hold the electrons in our DFT code. If that leaves no O or no metal, the most changed one is added, which is that within 4 Å whose 1s level the defect moves most, up or down. In, Ga and Zn count as bonded to O within 2.65, 2.35 and 2.5 Å, and to H within 2.45, 2.2 and 2.25, and H to O within 1.3. An initial-state shift can have the wrong sign beside a defect: in our first 450 or so defects, r²SCAN's hole added 0.4 to 1.0 eV at a hydroxyl, and took 0.3 to 1.0 eV from a metal with trapped electrons, 0.2 ± 0.1 from a hydride's metal and 0.1 ± 0.2 from an O beside a vacancy. Beside a charged defect that was alone, with no free carriers, the shifts would be roughly 0.2 eV higher for each positive charge and lower for each negative one, which can be 100% of them, and that isn't added. The few drawn atoms leave the zero of the shifts with a hole unsure by about 0.04 eV, or 8% of a shift of 0.5 eV. In five defects' cells, a cutoff of 600 eV or four k-points moved r²SCAN's shifts by at most 0.01 eV, or 2% of their mean size. Between gases, such shifts were within about 5% of those of PySCF with all electrons, though each metal had only two or three gases. No larger cell was tried, and no second code has repeated a film. Against hydroxyls' measured O 1s shifts in eight crystalline hydroxides and oxyhydroxides, r²SCAN's were 14% (0.16 eV) off on average, mostly too small, which passes our bar of 25%. LAK's and HSE06's were 12% off. In amorphous InGaZnO₄, ZnGa₂O₄ and ZnAl₂O₄, seven separations of O 1s from a metal's line, less the same in that metal's own oxide, were 92% (0.23 eV) off in r²SCAN, which misses that bar, though the sources themselves scatter by 0.1 to 0.3 eV. The shifts of metal–metal bonds in GaSe and InSe had the right sign and were 33% too small, but are too few for a test. No shift at a vacancy or a hydride was checked. Sites with no such form, which can be most of them, give no value. Two sites that lead to one form count once, and a quantity is over those that have it in all its methods. The methods share their atoms, so they can agree on a difference that is only the sample's scatter."], "members": [{"member": "In:Ga:Zn = 4:1:1, cooled at 10 K/ps", "note": "Over 6 values, with a standard error of about 0.09. In 1, the form lies over another that a wider search found at its site.", "r²SCAN": 0.16, "LAK": 0.15, "HSE06": 0.16}, {"member": "In:Ga:Zn = 3:2:1, cooled at 10 K/ps", "note": "Over 13 values, with a standard error of about 0.08. In 3, the form leaves a lasting rearrangement of the film. In 2, the form lies over another that a wider search found at its site.", "r²SCAN": 0.11, "LAK": 0.13, "HSE06": 0.11}, {"member": "In:Ga:Zn = 2:3:1, cooled at 10 K/ps", "note": "Over 20 values, with a standard error of about 0.06. In 7, the form leaves a lasting rearrangement of the film.", "r²SCAN": 0.12, "LAK": 0.12, "HSE06": 0.12}, {"member": "In:Ga:Zn = 1:4:1, cooled at 10 K/ps", "note": "Over 21 values, with a standard error of about 0.07.", "r²SCAN": 0.14, "LAK": 0.14, "HSE06": 0.14}, {"member": "In:Ga:Zn = 0:5:1, cooled at 10 K/ps", "note": "Over 24 values, with a standard error of about 0.06. In 7, the form leaves a lasting rearrangement of the film.", "r²SCAN": 0.08, "LAK": 0.06, "HSE06": 0.07}], "agreement": {"margin": 0.13, "all methods": {"on_each_member's_sign": {"agree": 2, "disagree": 0, "too_close_to_tell": 3}, "on_each_pair's_order": {"agree": 0, "disagree": 0, "too_close_to_tell": 10}}, "LAK against r²SCAN": {"on_each_member's_sign": {"agree": 2, "disagree": 0, "too_close_to_tell": 3}, "on_each_pair's_order": {"agree": 0, "disagree": 0, "too_close_to_tell": 10}, "mean_difference": -0.002, "mean_absolute_difference_as_percent_of_the_mean_size": null, "mean_absolute_difference_in_changes_between_members_as_percent_of_their_mean_size": null}, "HSE06 against r²SCAN": {"on_each_member's_sign": {"agree": 2, "disagree": 0, "too_close_to_tell": 3}, "on_each_pair's_order": {"agree": 0, "disagree": 0, "too_close_to_tell": 10}, "mean_difference": -0.002, "mean_absolute_difference_as_percent_of_the_mean_size": null, "mean_absolute_difference_in_changes_between_members_as_percent_of_their_mean_size": null}}}, {"quantity": "the mean over a film of the Ga 2p shift of the nearest metal to an H on metal at charge −1 (with two electrons trapped on metals), with the hole, in eV", "methods_and_checks": ["Plane-wave PAW DFT in VASP 6.6.1, with the potentials In_d, Ga_d_GW, Zn, O and H, at 450 eV, in a periodic amorphous cell of about 72 metal atoms, made self-consistent at the one k-point (¼, ¼, ¼). Each run begins with a rough one in PBEsol, which in a charged cell gives a BRMIX warning, as it starts from neutral atoms. Every run is a single point at a structure that r²SCAN relaxed in our DFT code, in a cell that a learned potential had quenched. A defect's structure is a minimum from a search about one site. It needn't be the lowest there, nor its charge the stable one. The cell has one defect for about 100 O, and a uniform background cancels any charge. Its O are matched to the perfect film's by the least movement, which also names any vacant site, and a distance from the defect is from the nearest of that site and its H. r²SCAN and LAK are meta-GGAs, and HSE06 is a screened hybrid. A shift is a core electron's binding energy, as XPS sees it, less its element's mean in the perfect cell. An initial-state shift has no hole, and is that of the depth of r²SCAN's 1s level, for the metals too. A shift with the hole comes from the cost in total energy of taking an electron from one atom's O 1s, In 3d, Ga 2p or Zn 2p shell and out of the cell, while the valence electrons relax, without spin, and the atoms and the other core electrons are held. That cost less the 1s level's depth is set against its mean over eight O, or two atoms of that metal, drawn at random from the perfect cell, and the difference is added to the initial-state shift. A defect's cell is aligned with the perfect one on the levels of the half of the atoms that lie furthest from the defect. The atoms described are any hydroxyl's O, the nearest metal to any H on metal and, where electrons are trapped, the nearby metal or pair of metals whose spheres gain most s electrons in r²SCAN. Beside an H, those must also match the metals that hold the electrons in our DFT code. If that leaves no O or no metal, the most changed one is added, which is that within 4 Å whose 1s level the defect moves most, up or down. In, Ga and Zn count as bonded to O within 2.65, 2.35 and 2.5 Å, and to H within 2.45, 2.2 and 2.25, and H to O within 1.3. An initial-state shift can have the wrong sign beside a defect: in our first 450 or so defects, r²SCAN's hole added 0.4 to 1.0 eV at a hydroxyl, and took 0.3 to 1.0 eV from a metal with trapped electrons, 0.2 ± 0.1 from a hydride's metal and 0.1 ± 0.2 from an O beside a vacancy. Beside a charged defect that was alone, with no free carriers, the shifts would be roughly 0.2 eV higher for each positive charge and lower for each negative one, which can be 100% of them, and that isn't added. The few drawn atoms leave the zero of the shifts with a hole unsure by about 0.04 eV, or 8% of a shift of 0.5 eV. In five defects' cells, a cutoff of 600 eV or four k-points moved r²SCAN's shifts by at most 0.01 eV, or 2% of their mean size. Between gases, such shifts were within about 5% of those of PySCF with all electrons, though each metal had only two or three gases. No larger cell was tried, and no second code has repeated a film. Against hydroxyls' measured O 1s shifts in eight crystalline hydroxides and oxyhydroxides, r²SCAN's were 14% (0.16 eV) off on average, mostly too small, which passes our bar of 25%. LAK's and HSE06's were 12% off. In amorphous InGaZnO₄, ZnGa₂O₄ and ZnAl₂O₄, seven separations of O 1s from a metal's line, less the same in that metal's own oxide, were 92% (0.23 eV) off in r²SCAN, which misses that bar, though the sources themselves scatter by 0.1 to 0.3 eV. The shifts of metal–metal bonds in GaSe and InSe had the right sign and were 33% too small, but are too few for a test. No shift at a vacancy or a hydride was checked. Sites with no such form, which can be most of them, give no value. Two sites that lead to one form count once, and a quantity is over those that have it in all its methods. The methods share their atoms, so they can agree on a difference that is only the sample's scatter."], "members": [{"member": "In:Ga:Zn = 4:1:1, cooled at 10 K/ps", "note": "Over 4 values, with a standard error of about 0.05. In 3, the form is shallow in r²SCAN, and may ionise in a larger cell. In 4, the form is of a sort that in HSE06 is almost never as stable as charge +1, except in Ga-rich films with no In. In 1, the form relaxes to another structure in HSE06. In 1, the form lies over another that a wider search found at its site.", "r²SCAN": -0.11, "LAK": -0.12, "HSE06": -0.13}, {"member": "In:Ga:Zn = 3:2:1, cooled at 10 K/ps", "note": "Over 15 values, with a standard error of about 0.09. In 11, the form is shallow in r²SCAN, and may ionise in a larger cell. In 7, the form lies over another that a wider search found at its site. In 15, the form is of a sort that in HSE06 is almost never as stable as charge +1, except in Ga-rich films with no In. In 4, the form leaves a lasting rearrangement of the film.", "r²SCAN": -0.06, "LAK": -0.06, "HSE06": -0.07}, {"member": "In:Ga:Zn = 2:3:1, cooled at 10 K/ps", "note": "Over 21 values, with a standard error of about 0.07. In 12, the form is shallow in r²SCAN, and may ionise in a larger cell. In 12, the form lies over another that a wider search found at its site. In 21, the form is of a sort that in HSE06 is almost never as stable as charge +1, except in Ga-rich films with no In. In 4, the form leaves a lasting rearrangement of the film. In 1, the form relaxes to another structure in HSE06.", "r²SCAN": -0.17, "LAK": -0.18, "HSE06": -0.2}, {"member": "In:Ga:Zn = 1:4:1, cooled at 10 K/ps", "note": "Over 19 values, with a standard error of about 0.07. In 8, the form lies over another that a wider search found at its site. In 19, the form is of a sort that in HSE06 is almost never as stable as charge +1, except in Ga-rich films with no In. In 3, the form leaves a lasting rearrangement of the film. In 3, the form is shallow in r²SCAN, and may ionise in a larger cell.", "r²SCAN": -0.26, "LAK": -0.26, "HSE06": -0.29}, {"member": "In:Ga:Zn = 0:5:1, cooled at 10 K/ps", "note": "Over 21 values, with a standard error of about 0.06. In 21, the form is of a sort that in HSE06 is almost never as stable as charge +1, except in Ga-rich films with no In. In 6, the form lies over another that a wider search found at its site. In 2, the form leaves a lasting rearrangement of the film.", "r²SCAN": -0.31, "LAK": -0.32, "HSE06": -0.33}], "agreement": {"margin": 0.12, "all methods": {"on_each_member's_sign": {"agree": 3, "disagree": 0, "too_close_to_tell": 2}, "on_each_pair's_order": {"agree": 5, "disagree": 0, "too_close_to_tell": 5}}, "LAK against r²SCAN": {"on_each_member's_sign": {"agree": 3, "disagree": 0, "too_close_to_tell": 2}, "on_each_pair's_order": {"agree": 5, "disagree": 0, "too_close_to_tell": 5}, "mean_difference": -0.006, "mean_absolute_difference_as_percent_of_the_mean_size": 3.3, "mean_absolute_difference_in_changes_between_members_as_percent_of_their_mean_size": 4.6}, "HSE06 against r²SCAN": {"on_each_member's_sign": {"agree": 3, "disagree": 0, "too_close_to_tell": 2}, "on_each_pair's_order": {"agree": 5, "disagree": 0, "too_close_to_tell": 5}, "mean_difference": -0.022, "mean_absolute_difference_as_percent_of_the_mean_size": 12.1, "mean_absolute_difference_in_changes_between_members_as_percent_of_their_mean_size": 7.7}}}, {"quantity": "the mean over a film of the Zn 2p shift of the nearest metal to an H on metal at charge −1 (with two electrons trapped on metals), with the hole, in eV", "methods_and_checks": ["Plane-wave PAW DFT in VASP 6.6.1, with the potentials In_d, Ga_d_GW, Zn, O and H, at 450 eV, in a periodic amorphous cell of about 72 metal atoms, made self-consistent at the one k-point (¼, ¼, ¼). Each run begins with a rough one in PBEsol, which in a charged cell gives a BRMIX warning, as it starts from neutral atoms. Every run is a single point at a structure that r²SCAN relaxed in our DFT code, in a cell that a learned potential had quenched. A defect's structure is a minimum from a search about one site. It needn't be the lowest there, nor its charge the stable one. The cell has one defect for about 100 O, and a uniform background cancels any charge. Its O are matched to the perfect film's by the least movement, which also names any vacant site, and a distance from the defect is from the nearest of that site and its H. r²SCAN and LAK are meta-GGAs, and HSE06 is a screened hybrid. A shift is a core electron's binding energy, as XPS sees it, less its element's mean in the perfect cell. An initial-state shift has no hole, and is that of the depth of r²SCAN's 1s level, for the metals too. A shift with the hole comes from the cost in total energy of taking an electron from one atom's O 1s, In 3d, Ga 2p or Zn 2p shell and out of the cell, while the valence electrons relax, without spin, and the atoms and the other core electrons are held. That cost less the 1s level's depth is set against its mean over eight O, or two atoms of that metal, drawn at random from the perfect cell, and the difference is added to the initial-state shift. A defect's cell is aligned with the perfect one on the levels of the half of the atoms that lie furthest from the defect. The atoms described are any hydroxyl's O, the nearest metal to any H on metal and, where electrons are trapped, the nearby metal or pair of metals whose spheres gain most s electrons in r²SCAN. Beside an H, those must also match the metals that hold the electrons in our DFT code. If that leaves no O or no metal, the most changed one is added, which is that within 4 Å whose 1s level the defect moves most, up or down. In, Ga and Zn count as bonded to O within 2.65, 2.35 and 2.5 Å, and to H within 2.45, 2.2 and 2.25, and H to O within 1.3. An initial-state shift can have the wrong sign beside a defect: in our first 450 or so defects, r²SCAN's hole added 0.4 to 1.0 eV at a hydroxyl, and took 0.3 to 1.0 eV from a metal with trapped electrons, 0.2 ± 0.1 from a hydride's metal and 0.1 ± 0.2 from an O beside a vacancy. Beside a charged defect that was alone, with no free carriers, the shifts would be roughly 0.2 eV higher for each positive charge and lower for each negative one, which can be 100% of them, and that isn't added. The few drawn atoms leave the zero of the shifts with a hole unsure by about 0.04 eV, or 8% of a shift of 0.5 eV. In five defects' cells, a cutoff of 600 eV or four k-points moved r²SCAN's shifts by at most 0.01 eV, or 2% of their mean size. Between gases, such shifts were within about 5% of those of PySCF with all electrons, though each metal had only two or three gases. No larger cell was tried, and no second code has repeated a film. Against hydroxyls' measured O 1s shifts in eight crystalline hydroxides and oxyhydroxides, r²SCAN's were 14% (0.16 eV) off on average, mostly too small, which passes our bar of 25%. LAK's and HSE06's were 12% off. In amorphous InGaZnO₄, ZnGa₂O₄ and ZnAl₂O₄, seven separations of O 1s from a metal's line, less the same in that metal's own oxide, were 92% (0.23 eV) off in r²SCAN, which misses that bar, though the sources themselves scatter by 0.1 to 0.3 eV. The shifts of metal–metal bonds in GaSe and InSe had the right sign and were 33% too small, but are too few for a test. No shift at a vacancy or a hydride was checked. Sites with no such form, which can be most of them, give no value. Two sites that lead to one form count once, and a quantity is over those that have it in all its methods. The methods share their atoms, so they can agree on a difference that is only the sample's scatter."], "members": [{"member": "In:Ga:Zn = 4:1:1, cooled at 10 K/ps", "note": "Over 6 values, with a standard error of about 0.15. In 4, the form is shallow in r²SCAN, and may ionise in a larger cell. In 1, the form leaves a lasting rearrangement of the film. In 4, the form lies over another that a wider search found at its site. In 6, the form is of a sort that in HSE06 is almost never as stable as charge +1, except in Ga-rich films with no In.", "r²SCAN": -0.07, "LAK": -0.12, "HSE06": -0.11}, {"member": "In:Ga:Zn = 3:2:1, cooled at 10 K/ps", "note": "Over 4 values, with a standard error of about 0.18. In 4, the form is of a sort that in HSE06 is almost never as stable as charge +1, except in Ga-rich films with no In. In 3, the form is shallow in r²SCAN, and may ionise in a larger cell. In 2, the form lies over another that a wider search found at its site. In 1, the form leaves a lasting rearrangement of the film.", "r²SCAN": -0.01, "LAK": -0.04, "HSE06": -0.03}, {"member": "In:Ga:Zn = 2:3:1, cooled at 10 K/ps", "note": "Over 4 values, with a standard error of about 0.19. In 4, the form is of a sort that in HSE06 is almost never as stable as charge +1, except in Ga-rich films with no In. In 2, the form is shallow in r²SCAN, and may ionise in a larger cell. In 1, the form lies over another that a wider search found at its site. In 1, the form leaves a lasting rearrangement of the film.", "r²SCAN": -0.03, "LAK": -0.06, "HSE06": -0.07}, {"member": "In:Ga:Zn = 1:4:1, cooled at 10 K/ps", "note": "Over 6 values, with a standard error of about 0.17. In 2, the form is shallow in r²SCAN, and may ionise in a larger cell. In 4, the form lies over another that a wider search found at its site. In 6, the form is of a sort that in HSE06 is almost never as stable as charge +1, except in Ga-rich films with no In. In 1, the form leaves a lasting rearrangement of the film.", "r²SCAN": 0.02, "LAK": -0.01, "HSE06": -0.01}, {"member": "In:Ga:Zn = 0:5:1, cooled at 10 K/ps", "note": "Over 4 values, with a standard error of about 0.11. In 2, the form lies over another that a wider search found at its site. In 4, the form is of a sort that in HSE06 is almost never as stable as charge +1, except in Ga-rich films with no In.", "r²SCAN": 0.09, "LAK": 0.08, "HSE06": 0.08}], "agreement": {"margin": 0.28, "all methods": {"on_each_member's_sign": {"agree": 0, "disagree": 0, "too_close_to_tell": 5}, "on_each_pair's_order": {"agree": 0, "disagree": 0, "too_close_to_tell": 10}}, "LAK against r²SCAN": {"on_each_member's_sign": {"agree": 0, "disagree": 0, "too_close_to_tell": 5}, "on_each_pair's_order": {"agree": 0, "disagree": 0, "too_close_to_tell": 10}, "mean_difference": -0.03, "mean_absolute_difference_as_percent_of_the_mean_size": null, "mean_absolute_difference_in_changes_between_members_as_percent_of_their_mean_size": null}, "HSE06 against r²SCAN": {"on_each_member's_sign": {"agree": 0, "disagree": 0, "too_close_to_tell": 5}, "on_each_pair's_order": {"agree": 0, "disagree": 0, "too_close_to_tell": 10}, "mean_difference": -0.028, "mean_absolute_difference_as_percent_of_the_mean_size": null, "mean_absolute_difference_in_changes_between_members_as_percent_of_their_mean_size": null}}}]}